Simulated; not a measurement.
{"formula": "KNaLaNbO5", "space_group": "P4/nmm", "property": "point defect", "of": {"defect": "K on Na's site"}, "method": {"name": "HSE06 supercell at one k-point, with the atoms held where r²SCAN left them after a search in PBEsol, and corrected for its size", "program": "VASP 6.6.1, with our DFT code for the band gap and the permittivities, and pydefect 0.10.1 for the correction"}, "notes": ["Charges from +2 to −2 were calculated, in a supercell of 72 atoms whose images lie 11.6 Å apart. There, at one mean-value k-point, away from Γ, VASP relaxed 17 defect structures with PBEsol, and then, with r²SCAN, the best at each charge that the defect held. A relaxation stops, often at its first step in the second functional, once it is predicted to gain under 4 meV more in the first or 8 meV in the second, and that gain is counted. One that runs out of steps may have up to 50 meV left. The size correction (after Kumagai and Oba) uses a static permittivity of 13.7 to 13.9 by axis.", "An electron that might trap itself beside it wasn't sought.", "The remaining notes are on the crystal's structure and ground state.", "In a wide-gap oxide of Ti, V, Nb, Ta, Mo or W, the gap in r²SCAN is typically 0 to 15% below the measured edge of absorption, by our tests."], "caution": "Some of these results are doubtful; see the notes after them.", "structure": {"origin_choice": 2, "cell": {"a": 5.796, "c": 8.271}, "sites": [["K", "2a", 0.75, 0.25, 0], ["Na", "2c", 0.25, 0.25, 0.2413], ["La", "2b", 0.75, 0.25, 0.5], ["Nb", "2c", 0.25, 0.25, 0.747], ["O", "2c", 0.25, 0.25, 0.9686], ["O", "8j", 0.0216, 0.0216, 0.6762]], "relaxed_in": "r²SCAN", "starting_structure": "a measured one from the Crystallography Open Database"}, "values": {"stable_charges": null, "transition_levels": null}, "ground_state": {"method": "r²SCAN", "program": "our DFT code", "energy_above_hull_meV_per_atom": 0, "magnetic_order": "none"}, "notes_on_the_results": {"notes": ["VASP then ran HSE06 on three of the defect's structures and on the perfect cell, with the atoms held. Those are the states that were stable in r²SCAN or might become so, and the hybrid hasn't tested any other charge. The valence-band top is the perfect cell's highest level, moved by r²SCAN's step from its k-point to the true top, and the gap of 5.1 eV is HSE06's by our DFT code.", "Its levels in HSE06 aren't settled, since the study in r²SCAN, with self-interaction taken out, traps a hole on it, and the hybrid binds it less than that study does, and by under 0.6 eV if at all, on a structure from that study.", "Counting from the valence-band top, the study from r²SCAN's energies, in the same gap, has (+2/+1) unsettled at 0.46 eV; (+1/0) at 0.90 eV. That study's energy at a charge of +1 isn't plain r²SCAN's, whose self-interaction tends to spread a carrier. The trapped hole's energy is taken from its orbital, as calculated in the same structure without that carrier. Not all of that study's levels are settled.", "These further numbers aren't settled. By HSE06's own states, at +2, +1 and 0, the metastable (+1/0) lies 0.54 eV above the valence-band top, and (+2/0) lies 0.84 eV above the valence-band top."], "on_the_method": {"known_error": "This sort of defect wasn't checked systematically, but donors' levels deeper than 0.1 eV were 0.3 eV from measured ones on average, and anion vacancies' 0.5 eV."}}, "run_times": {"this_property": ["Our DFT code, r²SCAN single point (18 atoms, 36 k-points): 7 s on 4 vCPUs (Intel Xeon 6975P-C).", "Our DFT code, HSE06 single point (18 atoms, 32 k-points): 42 s on 16 vCPUs (AMD EPYC).", "Our DFT code, r²SCAN single point with band energies (18 atoms, 64 k-points, bands at 4 k-points): 12 s on 4 vCPUs (AMD EPYC).", "Our DFT code, r²SCAN DFPT Γ-point phonons, permittivity and Born charges with their ground state (18 atoms, 36 k-points, further k-points of its own for the field's response): 37 s on 16 vCPUs (AMD EPYC).", "pydefect, finite-size charge corrections, 19 runs: 2 to 3 s each on 4 vCPUs, summing to 46 s.", "Its runs, timed or not, include those on the perfect crystal, and the semilocal search for the defect's structures."]}}